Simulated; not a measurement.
{"formula": "Mg2RhPd", "space_group": "P4/mmm", "property": "relaxed structure and formation energy", "method": {"name": "r²SCAN", "program": "dft", "known_error": "On alloys and other crystals with few anions or none in our tests, it missed measured formation enthalpies by 0.05 eV per atom and volumes by 1.5% on average. Its competing phases and elements may have used any of our builds. Put on one zero, their energies agreed within 0.13 meV per atom in nine of ten, but about one magnetic run in fifty ended in another state."}, "notes": ["A learned potential took the relaxation's first steps, and DFT finished it. No distortion of lower symmetry was looked for, except any that an order of spins or orbitals brings, so the crystal may be unstable against one.", "The hull is built from a list of measured and predicted phases of these elements, in the same method. Most of those were relaxed by a learned potential and then loosely by DFT, which in a few left the potential's cell as it was.", "In our tests the cohesive energies of 22 transition metals missed by 0.4 eV per atom on average, and a compound carries its elements' errors in proportion.", "The states at the Fermi level are averaged over about 0.1 eV.", "The formation energy is relative to hcp Mg, fcc Rh and fcc Pd (ferromagnetic in r²SCAN, unlike the real metal; the moments lower that metal by about 10 meV per Pd atom)."], "structure": {"cell": {"a": 4.381, "c": 3.149}, "sites": [["Mg", "2e", 0, 0.5, 0.5], ["Rh", "1a", 0, 0, 0], ["Pd", "1c", 0.5, 0.5, 0]], "relaxed_in": "r²SCAN", "before_relaxation": {"source": "a calculated one from the Open Quantum Materials Database", "space_group": "P4/mmm", "cell": {"a": 4.42, "c": 3.169}, "sites": [["Mg", "2e", 0, 0.5, 0.5], ["Rh", "1a", 0, 0, 0], ["Pd", "1c", 0.5, 0.5, 0]]}}, "values": {"formation_energy_eV_per_atom": -0.636, "energy_above_hull_meV_per_atom": 0, "cohesive_energy_eV_per_atom": 3.88, "band_gap_eV": 0.0, "states_at_fermi_level_per_eV_per_atom": 0.26, "unenhanced_sommerfeld_coefficient_mJ_per_K2_per_mol_of_atoms": 0.6, "density_g_per_cm3": 7.09, "volume_Å3_per_atom": 15.11, "magnetic_order": "none", "dimensions_of_bonding": 3, "is_polar": false, "nearest_neighbours_Å": {"Mg–Pd": 2.7, "Mg–Rh": 2.7}, "neighbours": {"Mg": "4 Rh at 2.70 Å, 4 Pd at 2.70 Å and 6 Mg (4 at 3.10 and 2 at 3.15 Å)", "Rh": "8 Mg at 2.70 Å, 4 Pd at 3.10 Å and 2 Rh at 3.15 Å", "Pd": "8 Mg at 2.70 Å, 4 Rh at 3.10 Å and 2 Pd at 3.15 Å"}, "lowest_mixture_of_other_formulas": [{"formula": "Mg3Rh2Pd", "space_group": "Cmmm", "share_of_atoms": 0.5, "formation_energy_eV_per_atom": -0.58, "structure_is_from": "Alexandria"}, {"formula": "Mg3RhPd2", "space_group": "Cmmm", "share_of_atoms": 0.5, "formation_energy_eV_per_atom": -0.676, "structure_is_by_analogy": true}], "energy_above_that_mixture_meV_per_atom": -8}, "notes_on_the_results": {"notes": ["Another structure of this formula, one from the Materials Project in space group Fm-3m, lies 3 meV per atom above the crystal, which counts as a tie, and has nearly the same volume.", "No lower state came from starting with parallel spins."]}, "run_times": {"relaxation_and_ground_state": ["The learned potential PET-MAD, first guess at the structure, which DFT may not use (4 atoms): 13 s on 4 vCPUs (Intel Xeon).", "r²SCAN single point, 4 runs (4 atoms): from 4 s (144 k-points, spin-polarised) to 8 s (504 k-points, spin-polarised, light settings) on 4 vCPUs (AMD EPYC), summing to 23 s.", "r²SCAN relaxation (4 atoms, 576 k-points, 4 steps): 7 s on 4 vCPUs (AMD EPYC).", "r²SCAN relaxation (4 atoms, 3,388 k-points, 4 steps): 9 s on 16 vCPUs (AMD EPYC).", "r²SCAN single point with band energies (4 atoms, 700 k-points, bands at 328 k-points): 10 s on 4 vCPUs (AMD EPYC).", "Together these used 5.9 vCPU-minutes."]}}